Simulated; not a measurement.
{"formula": "AgVS2", "space_group": "P-6m2", "property": "magnetic ordering temperature, exchange couplings and magnons", "method": {"name": "r²SCAN linear response, with a classical Monte Carlo", "program": "The DFT code and UppASD 6.0.2", "known_error": "On insulators it came within a fifth of the measured ordering temperature for 10 of 16 in our first test, but within a quarter for only 3 of 11 in a second, where it gave 0.5 to 5 times the measured one."}, "notes": ["The spins are turned slightly, with all the electrons free to relax, and the energy is mapped on E = −Σ J e·e over pairs of unit vectors, so a positive J favours parallel spins.", "The response is on a k-mesh of 288 points, with 92 empty bands and a smearing of 0.05 eV.", "The Curie–Weiss temperature is much rougher than an ordering temperature, and can have the wrong sign where couplings compete.", "A coupling's neighbours are the number of such pairs that an atom of its first site has, on average.", "With the same couplings, quantum spins S would have mean-field and Curie–Weiss temperatures (S + 1)/S times as large as these classical ones.", "The remaining notes are on the crystal's structure and ground state.", "A non-collinear magnetic order, of which none was calculated, may be lower.", "r²SCAN can choose the wrong magnetic order, or give one to a crystal that really has none."], "caution": "Some of these results are doubtful; see the notes after them.", "values": {"neel_temperature_K": 144, "mean_field_temperature_K": 380, "curie_weiss_temperature_K": -1230, "model_keeps_the_order": true, "magnon_bandwidth_meV": 499, "fastest_magnon_speed_km_per_s": 220, "slowest_magnon_speed_km_per_s": 150, "mean_spins_with_what_they_induce_μB": {"V": 0.6}, "chief_couplings": [{"pair": "V–V", "distance_Å": 3.25, "neighbours": 6, "spins": "67% opposed", "J_meV": -39.7}, {"pair": "V–V", "distance_Å": 5.62, "neighbours": 6, "spins": "67% opposed", "J_meV": -10.2}, {"pair": "V–V", "distance_Å": 6.49, "neighbours": 4, "spins": "parallel", "J_meV": -2.1}, {"pair": "V–V", "distance_Å": 6.49, "neighbours": 2, "spins": "parallel", "J_meV": -1.2}, {"pair": "V–V", "distance_Å": 8.32, "neighbours": 8, "spins": "parallel", "J_meV": 0.6}, {"pair": "V–V", "distance_Å": 8.32, "neighbours": 4, "spins": "opposed", "J_meV": 0.2}]}, "structure": {"cell": {"a": 3.246, "c": 7.658}, "sites": [["Ag", "1a", 0, 0, 0], ["V", "1d", "1/3", "2/3", 0.5], ["S", "2g", 0, 0, 0.3129]], "relaxed_in": "r²SCAN", "starting_structure": "a calculated one from the Alexandria database"}, "ground_state": {"method": "r²SCAN", "program": "dft", "energy_above_hull_meV_per_atom": 6, "magnetic_order": "antiferromagnetic"}, "notes_on_the_results": {"notes": ["With all its spins parallel, the crystal lies 26 meV per spin above this order in r²SCAN, which is far less than in the model. So its spins don't follow the model, and none of these values can be relied on.", "In this calculation it is an insulator, with a gap of 0.21 eV. That is judged on a k-mesh, between whose points so narrow a gap may close.", "All of one atom's couplings add up to: V +99.7 meV. In such a sum each counts as positive where it favours this order. The model fades them out between 7 and 14 Å, and each sum is of the faded ones, though the chief couplings are given whole. In the model, parallel spins lie 208 meV per spin above this order, with the structure held.", "This order isn't quite stable in the model, but cooling it in UppASD finds nothing that is lower by a thousandth of its energy.", "Couplings that oppose this order cancel 55% of those that favour it. The Monte Carlo's figure is sensitive to errors in that share.", "The magnons are from linear spin-wave theory without anisotropy. The highest magnons lie above this calculation's gap of about 0.21 eV, though the theory assumes that they lie far below the electrons' own excitations. So their bandwidth may be far too high.", "The remaining notes are on the crystal's structure and ground state.", "In its magnetic order, a distortion strains the crystal by up to 0.4% and shifts atoms by up to 0.02 Å, which is averaged out in the structure that is given.", "Calculated moments can open a gap as narrow as this crystal's in one that is really a metal, as r²SCAN's do in TaSe₂, though a real gap may also be wider."]}, "run_times": {"this_property": ["r²SCAN single point (8 atoms, 135 k-points, spin-polarised, light settings): 13 s on 4 vCPUs (AMD EPYC).", "r²SCAN single point with exchange couplings (8 atoms, 288 k-points, spin-polarised): 3.5 min on 16 vCPUs (AMD EPYC).", "UppASD, classical Heisenberg Monte Carlo temperature scan with the model's ground state and spin waves (2 spins and 162 couplings per cell, supercells of some thousands of spins): 31 s on 16 vCPUs (AMD EPYC).", "Together these used 66 vCPU-minutes."]}}